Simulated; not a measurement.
{"formula": "Y5Cu3", "space_group": "P-1", "property": "plasma frequency and Fermi velocity", "method": {"name": "r²SCAN", "program": "The DFT code and BoltzTraP2 26.3.1", "known_error": "In our tests on 28 metals, its plasma frequencies missed the measured ones by 13% in the median and were mostly too high, most of all in the magnets Fe and FeSn, at 1.7 and 2.6 times the measured."}, "notes": ["BoltzTraP2 interpolated the bands from 2245 irreducible k-points. The sums over the Fermi surface are at 300 K, without spin–orbit coupling. The plasma frequency is Drude's, unscreened. All electrons are taken to have one mean free path λ, which isn't calculated. Correlations that make electrons heavier are left out.", "These are the figures of the magnetic order that is given, and can change much with that order.", "The remaining notes are on the crystal's structure and ground state.", "r²SCAN can give a metal moments that are too large, or that the real one lacks, and can choose the wrong order."], "caution": "The crystal's structure or ground state is in some doubt; see the notes after the results.", "structure": {"cell": {"a": 6.517, "b": 7.148, "c": 9.027, "alpha": 88.69, "beta": 75.38, "gamma": 80.03}, "sites": [["Y", "2i", 0.009, 0.1771, 0.1595], ["Y", "2i", 0.1207, 0.3269, 0.7322], ["Y", "2i", 0.2784, 0.9429, 0.454], ["Y", "2i", 0.4159, 0.4026, 0.3374], ["Y", "2i", 0.443, 0.7662, 0.0488], ["Cu", "2i", 0.0425, 0.6529, 0.5426], ["Cu", "2i", 0.1895, 0.5054, 0.9998], ["Cu", "2i", 0.3835, 0.9808, 0.7875]], "relaxed_in": "r²SCAN", "starting_structure": "a calculated one from the Alexandria database"}, "values": {"plasma_frequency_eV": 1.51, "rms_fermi_velocity_1e5_m_per_s": 1.49, "resistivity_times_mean_free_path_1e-16_ohm_m2": 35.1, "lowest_plasma_frequency_eV": 1.36, "highest_plasma_frequency_eV": 1.68, "resistivity_times_mean_free_path_along_best_axis_1e-16_ohm_m2": 29.2, "resistivity_times_mean_free_path_along_worst_axis_1e-16_ohm_m2": 40.9, "spin_polarisation_of_current_percent": -10}, "ground_state": {"method": "r²SCAN", "program": "dft", "energy_above_hull_meV_per_atom": 50, "magnetic_order": "ferromagnetic"}, "notes_on_the_results": {"notes": ["The plasma frequency is 1.68 eV at 14° from a, 1.48 at 8° from b and 1.36 at 10° from the normal to the ab plane, with a root mean square of 1.51.", "The resistivity times λ is 29.2 × 10⁻¹⁶ Ω m² at 11° from a, 37.4 at 12° from b and 40.9 at 13° from the normal to the ab plane, with a harmonic mean of 35.1.", "The mean plasma frequency is 1.01 eV for the majority spin and 1.12 eV for the minority spin, which add in squares. In these sums the two spins have 0.42 and 0.57 states per eV and atom, with root-mean-square velocities of 1.54 and 1.46 × 10⁵ m/s. With one relaxation time, the current's spin polarisation is 10%, in favour of the minority spin.", "The remaining notes are on the crystal's structure and ground state.", "Another structure of this formula, one from Alexandria in space group P4/mmm, lies 9 meV per atom below the crystal."]}, "run_times": {"this_property": ["r²SCAN single point with band energies, 13 runs (16 atoms, 270 k-points, spin-polarised): from 3.4 min (bands at 99 k-points) to 11 min (bands at 374 k-points) on 16 vCPUs (Intel Xeon), summing to 63 min.", "BoltzTraP2, band interpolation and Boltzmann transport, 4 runs (16 atoms, 22 bands): from 4 s (99 irreducible k-points) to 25 s (2,245 irreducible k-points) on 4 vCPUs (AMD EPYC), summing to 41 s.", "Together these used 17 vCPU-hours."]}}